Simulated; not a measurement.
{"material": "amorphous Al₀.₉Sn₀.₁O₁.₅₅ on 4H-SiC", "family": "amorphous insulators on GaN and silicon carbide", "design": {"channel": "4H-SiC", "host": "Al", "guest": "Sn", "share": 0.1, "nitrogen": 0}, "what": "one cell of amorphous Al₀.₉Sn₀.₁O₁.₅₅", "formula": "Al44Sn5O76", "method": "Quenched from the melt with the learned potential PET-MAD, which also gave the vibrations, and relaxed with its cell in r²SCAN (our DFT code). The gap with vibrations is from one snapshot, so its difference from the gap at rest is noisy. A gap is at Γ. It passes over one filled level for every 20 anions, and up to as many empty ones that are spread over fewer than ten atoms. Our DFT code is version 0.2.0, and VASP is version 6.6.1, in our patched build r10. PET-MAD gives forces in two ways, as the gradient of its energy and by a quicker direct prediction, which needn't agree with it. This cell was quenched with the gradient, and the glasses in the method's own check against measurements with the direct forces. The optical permittivity is from r²SCAN in VASP.", "check_against_measurements": {"summary": "Barriers for holes were compared with 18 photoemission values from three groups, mostly of simple oxides on GaN. A change of insulator within one group's values was 0.63 eV off, against 1.03 eV for predicting no change, but among the metal oxides alone it was hardly better than predicting no change. Barriers for electrons failed the same check (1.6 eV off, no better than no change), and oxynitrides, the interface's own dipole and the other properties are unchecked.", "properties": {"barrier for holes": {"bar": "missed, with an error in a change of 0.63 eV, where 0.5 was allowed and predicting no change gives 1.03", "least_change_taken_as_resolved": "0.65 eV"}}, "failed": {"barrier for electrons": "an error in a change of 1.63 eV, against a bar of 0.50 and 1.60 for predicting no change"}}, "known_limit": "Against 12 measured cases on GaN and SiC, ten of this method's conduction edges were within about 0.8 eV, as often high as low. MgO's was about 3 eV too low, and that of an oxide of Al and Ti 1.5 eV too high. So a change in the barrier for electrons between insulators was no better than predicting none.", "caveats": ["By our own rule, a cell is partly crystallised if its cations' strongest Bragg peak is over half a perfect crystal's. Glassy ones have 0.15 to 0.4 of it, and some lie between.", "The hybrid's gaps of these glasses can miss those of real films by about 2 eV either way. Silica's is 9.9 eV against a measured 8.9 (Afanas'ev and Stesmans, 2000), and MgO's barriers on GaN are 2.3 eV for holes and 0.1 for electrons, against a measured 1.2 and 2.8 (Supardan and colleagues, 2019)."], "quench_ps": 14.1, "partly_crystallised": false, "density_g_cm3": 3.633, "optical_permittivity_zz": 2.973, "gap_ev": {"r2scan": 3.315, "hse06": 4.434, "dielectric_dependent_pbe0": 6.069, "dielectric_dependent_pbe0_with_vibrations": 5.663}, "cations": {"Al": {"anions_around": 4.682, "median_bond_angstrom": 1.829}, "Sn": {"anions_around": 5.6, "median_bond_angstrom": 2.046}}, "largest_force_left_ev_angstrom": 0.049, "structure_from_learned_potential": {"lattice_angstrom": [[11.118, 0.0, 0.0], [0.0, 11.118, 0.0], [0.0, 0.0, 11.118]], "sites_fractional": [["O", 0.825, 0.9549, 0.6127], ["O", 0.8577, 0.9541, 0.9748], ["Sn", 0.5552, 0.1004, 0.3107], ["O", 0.2277, 0.4867, 0.9758], ["Al", 0.8024, 0.7408, 0.2693], ["O", 0.4961, 0.1305, 0.1426], ["O", 0.4156, 0.4993, 0.2069], ["Al", 0.9496, 0.2445, 0.0786], ["Al", 0.1418, 0.3562, 0.7868], ["O", 0.9225, 0.5276, 0.0019], ["O", 0.2012, 0.2142, 0.8559], ["O", 0.1024, 0.7801, 0.7807], ["Al", 0.5454, 0.5899, 0.2516], ["Al", 0.8219, 0.6683, 0.5318], ["O", 0.8978, 0.6642, 0.8], ["Al", 0.3669, 0.2554, 0.8895], ["O", 0.0475, 0.7545, 0.348], ["Sn", 0.8101, 0.4727, 0.1511], ["O", 0.6005, 0.4739, 0.6368], ["Al", 0.0786, 0.2207, 0.5248], ["O", 0.0445, 0.4925, 0.3951], ["O", 0.7931, 0.5424, 0.4423], ["O", 0.7265, 0.1248, 0.3726], ["Al", 0.9049, 0.6786, 0.9577], ["O", 0.3525, 0.8992, 0.642], ["O", 0.0245, 0.7513, 0.0313], ["Al", 0.3141, 0.3482, 0.6175], ["O", 0.2621, 0.3494, 0.2813], ["O", 0.614, 0.9274, 0.3083], ["O", 0.844, 0.868, 0.1936], ["O", 0.7024, 0.4923, 0.8902], ["Al", 0.4556, 0.7379, 0.9165], ["Al", 0.3621, 0.2277, 0.1923], ["O", 0.8239, 0.3273, 0.0303], ["O", 0.0557, 0.3431, 0.1364], ["O", 0.3036, 0.6967, 0.8961], ["Al", 0.7184, 0.878, 0.9727], ["Al", 0.4681, 0.8833, 0.5311], ["O", 0.2475, 0.8947, 0.3639], ["O", 0.9961, 0.1333, 0.9758], ["Al", 0.9709, 0.0088, 0.6276], ["O", 0.4601, 0.2588, 0.3251], ["Al", 0.1966, 0.8514, 0.6622], ["O", 0.5256, 0.7054, 0.0525], ["O", 0.9519, 0.1686, 0.6092], ["O", 0.1517, 0.3209, 0.6244], ["Al", 0.541, 0.6305, 0.6597], ["O", 0.6112, 0.9308, 0.0682], ["Al", 0.3625, 0.4623, 0.062], ["O", 0.5283, 0.0387, 0.7359], ["Al", 0.4703, 0.0072, 0.0321], ["O", 0.1562, 0.9732, 0.0227], ["Al", 0.8943, 0.0651, 0.8693], ["Al", 0.5426, 0.8235, 0.186], ["O", 0.4475, 0.7258, 0.2798], ["O", 0.8307, 0.3617, 0.2826], ["O", 0.9284, 0.0155, 0.405], ["O", 0.7537, 0.7201, 0.9685], ["O", 0.4441, 0.8897, 0.9071], ["O", 0.8116, 0.7811, 0.4229], ["O", 0.6566, 0.7062, 0.2397], ["Al", 0.0584, 0.6949, 0.1909], ["Al", 0.8545, 0.4092, 0.8923], ["O", 0.2783, 0.0996, 0.2398], ["O", 0.571, 0.6789, 0.8165], ["O", 0.191, 0.6968, 0.5888], ["Al", 0.3302, 0.6185, 0.5424], ["Al", 0.8999, 0.4129, 0.4192], ["O", 0.385, 0.588, 0.6963], ["O", 0.3118, 0.381, 0.7809], ["O", 0.8951, 0.6281, 0.2075], ["Al", 0.0454, 0.6464, 0.7153], ["Sn", 0.7514, 0.9492, 0.4414], ["O", 0.0801, 0.9107, 0.5628], ["Al", 0.1382, 0.0729, 0.8823], ["Al", 0.289, 0.0524, 0.3943], ["Al", 0.8817, 0.166, 0.3427], ["O", 0.396, 0.2202, 0.6041], ["O", 0.2504, 0.6317, 0.3914], ["O", 0.2306, 0.9575, 0.8079], ["O", 0.0851, 0.968, 0.239], ["Sn", 0.1782, 0.812, 0.9415], ["O", 0.781, 0.1139, 0.7813], ["O", 0.5585, 0.4844, 0.382], ["Al", 0.3919, 0.9824, 0.7914], ["Al", 0.0803, 0.4614, 0.0257], ["O", 0.2063, 0.7758, 0.1614], ["Al", 0.5252, 0.185, 0.6791], ["Al", 0.6842, 0.9993, 0.6971], ["O", 0.0167, 0.0216, 0.7823], ["O", 0.1698, 0.1074, 0.4732], ["O", 0.7927, 0.3465, 0.7584], ["Al", 0.6, 0.5759, 0.9839], ["O", 0.9017, 0.1405, 0.1872], ["O", 0.1156, 0.549, 0.1668], ["O", 0.6399, 0.5074, 0.1263], ["O", 0.3937, 0.9146, 0.1424], ["O", 0.5282, 0.2876, 0.8063], ["O", 0.6621, 0.166, 0.6064], ["O", 0.7078, 0.8799, 0.8119], ["O", 0.9927, 0.2709, 0.4005], ["Al", 0.4041, 0.4114, 0.3524], ["Al", 0.0954, 0.6414, 0.456], ["Al", 0.301, 0.541, 0.8293], ["O", 0.7922, 0.3396, 0.5209], ["Al", 0.2379, 0.9503, 0.1783], ["O", 0.0159, 0.3701, 0.8888], ["O", 0.3967, 0.1005, 0.9174], ["O", 0.3618, 0.3037, 0.0475], ["O", 0.1388, 0.5277, 0.7656], ["O", 0.4674, 0.7156, 0.5349], ["O", 0.7081, 0.6807, 0.6395], ["O", 0.618, 0.9177, 0.5623], ["Al", 0.734, 0.7219, 0.7912], ["Al", 0.6712, 0.4481, 0.4918], ["O", 0.4523, 0.5163, 0.9409], ["O", 0.3463, 0.4543, 0.5026], ["Al", 0.1226, 0.4217, 0.268], ["Al", 0.6384, 0.3979, 0.7762], ["Al", 0.2955, 0.7485, 0.2956], ["Al", 0.0702, 0.9169, 0.3946], ["Sn", 0.9551, 0.9803, 0.1235], ["Al", 0.8023, 0.2289, 0.648], ["O", 0.9733, 0.6437, 0.5721], ["O", 0.438, 0.0198, 0.4355]]}, "structure_after_r2scan": {"lattice_angstrom": [[11.036, 0.037, -0.093], [0.037, 11.339, -0.045], [-0.093, -0.045, 10.947]], "sites_fractional": [["O", 0.8237, 0.9562, 0.6141], ["O", 0.859, 0.9578, 0.9712], ["Sn", 0.555, 0.1006, 0.3181], ["O", 0.2281, 0.4828, 0.9764], ["Al", 0.805, 0.7454, 0.2638], ["O", 0.4954, 0.1266, 0.1469], ["O", 0.4153, 0.5023, 0.2073], ["Al", 0.9459, 0.2458, 0.086], ["Al", 0.1432, 0.359, 0.7873], ["O", 0.9236, 0.5272, 0.9979], ["O", 0.2016, 0.2141, 0.8539], ["O", 0.1035, 0.7806, 0.7846], ["Al", 0.5453, 0.5943, 0.251], ["Al", 0.8209, 0.666, 0.5296], ["O", 0.8983, 0.6664, 0.796], ["Al", 0.3678, 0.2532, 0.8884], ["O", 0.0499, 0.7523, 0.346], ["Sn", 0.81, 0.4792, 0.1464], ["O", 0.601, 0.4739, 0.638], ["Al", 0.0765, 0.2213, 0.5286], ["O", 0.0469, 0.4891, 0.3962], ["O", 0.7945, 0.5397, 0.4429], ["O", 0.7313, 0.1163, 0.3733], ["Al", 0.9071, 0.6759, 0.9555], ["O", 0.3505, 0.8973, 0.6417], ["O", 0.0256, 0.75, 0.0296], ["Al", 0.3119, 0.3507, 0.6155], ["O", 0.2663, 0.3495, 0.2798], ["O", 0.6103, 0.9281, 0.3098], ["O", 0.8457, 0.8731, 0.1922], ["O", 0.7019, 0.4913, 0.8902], ["Al", 0.4564, 0.7436, 0.9138], ["Al", 0.3634, 0.2272, 0.1957], ["O", 0.8241, 0.3305, 0.0295], ["O", 0.0578, 0.3433, 0.1359], ["O", 0.305, 0.6964, 0.9005], ["Al", 0.7224, 0.8783, 0.9747], ["Al", 0.4661, 0.8798, 0.5312], ["O", 0.2515, 0.8953, 0.3668], ["O", 0.9934, 0.1377, 0.9771], ["Al", 0.9712, 0.0099, 0.6187], ["O", 0.467, 0.2615, 0.3274], ["Al", 0.196, 0.8493, 0.6663], ["O", 0.5251, 0.7063, 0.0512], ["O", 0.9468, 0.1678, 0.6064], ["O", 0.1483, 0.3256, 0.6228], ["Al", 0.5421, 0.628, 0.6595], ["O", 0.6117, 0.9287, 0.0689], ["Al", 0.3648, 0.4577, 0.0621], ["O", 0.5251, 0.0408, 0.7307], ["Al", 0.4712, 0.0072, 0.0328], ["O", 0.1499, 0.9743, 0.025], ["Al", 0.8928, 0.069, 0.8665], ["Al", 0.5425, 0.8234, 0.1855], ["O", 0.4472, 0.7283, 0.2787], ["O", 0.8356, 0.3699, 0.2748], ["O", 0.9329, 0.0085, 0.4137], ["O", 0.7576, 0.7235, 0.9681], ["O", 0.4456, 0.8917, 0.9036], ["O", 0.8142, 0.7793, 0.4218], ["O", 0.6572, 0.7096, 0.2414], ["Al", 0.0592, 0.6928, 0.1876], ["Al", 0.8545, 0.4068, 0.8898], ["O", 0.2792, 0.101, 0.2467], ["O", 0.5724, 0.6773, 0.8186], ["O", 0.1898, 0.6951, 0.5922], ["Al", 0.3293, 0.6179, 0.5439], ["Al", 0.9007, 0.4101, 0.4171], ["O", 0.3864, 0.5869, 0.6983], ["O", 0.3118, 0.381, 0.7808], ["O", 0.8952, 0.6336, 0.2014], ["Al", 0.0495, 0.6485, 0.7143], ["Sn", 0.7496, 0.9427, 0.442], ["O", 0.0813, 0.9063, 0.5638], ["Al", 0.1375, 0.0752, 0.8803], ["Al", 0.2875, 0.0537, 0.4037], ["Al", 0.8876, 0.153, 0.3511], ["O", 0.3889, 0.2216, 0.5998], ["O", 0.2505, 0.6333, 0.391], ["O", 0.2297, 0.9579, 0.8103], ["O", 0.0864, 0.968, 0.2439], ["Sn", 0.181, 0.813, 0.9483], ["O", 0.7733, 0.1129, 0.7796], ["O", 0.559, 0.4887, 0.3827], ["Al", 0.3905, 0.9845, 0.7894], ["Al", 0.0799, 0.4586, 0.0241], ["O", 0.2062, 0.7777, 0.1607], ["Al", 0.5211, 0.1841, 0.6733], ["Al", 0.6817, 0.9959, 0.6988], ["O", 0.0154, 0.0265, 0.7784], ["O", 0.168, 0.1066, 0.484], ["O", 0.788, 0.3411, 0.7582], ["Al", 0.5962, 0.5769, 0.9796], ["O", 0.9039, 0.1385, 0.1918], ["O", 0.1153, 0.5483, 0.1667], ["O", 0.6382, 0.5138, 0.1257], ["O", 0.3911, 0.9159, 0.1393], ["O", 0.5258, 0.2844, 0.8046], ["O", 0.6553, 0.1698, 0.5965], ["O", 0.7042, 0.8785, 0.8118], ["O", 0.9903, 0.267, 0.4004], ["Al", 0.4084, 0.4136, 0.352], ["Al", 0.0947, 0.6387, 0.4552], ["Al", 0.3036, 0.5401, 0.832], ["O", 0.7913, 0.3392, 0.5176], ["Al", 0.2392, 0.9533, 0.1834], ["O", 0.0162, 0.3713, 0.8844], ["O", 0.3975, 0.1002, 0.9174], ["O", 0.3659, 0.3019, 0.049], ["O", 0.1404, 0.5296, 0.7662], ["O", 0.4645, 0.7152, 0.5369], ["O", 0.7056, 0.6803, 0.6368], ["O", 0.617, 0.9124, 0.5637], ["Al", 0.7347, 0.7245, 0.7899], ["Al", 0.6731, 0.4486, 0.4925], ["O", 0.4513, 0.5119, 0.9393], ["O", 0.3455, 0.4558, 0.5023], ["Al", 0.1262, 0.4231, 0.2672], ["Al", 0.6345, 0.3952, 0.7776], ["Al", 0.2953, 0.7493, 0.2979], ["Al", 0.0714, 0.9087, 0.396], ["Sn", 0.9588, 0.983, 0.1214], ["Al", 0.7965, 0.2276, 0.6436], ["O", 0.9739, 0.6437, 0.5696], ["O", 0.4388, 0.0214, 0.4417]]}, "run_times": ["r²SCAN and HSE06 on the channel's crystal in our DFT code (8 atoms): 8 s on 16 vCPUs (Intel Xeon).", "melt and quench of the insulator on the channel with PET-MAD, 10 runs (292 atoms): 1,385 to 2,320 s each on 16 vCPUs (AMD EPYC).", "r²SCAN relaxation of the stack in our DFT code, 10 runs (388 atoms): 195 to 873 s each on 16 vCPUs (AMD EPYC, Intel Xeon).", "melt, quench and vibrations of the glass with PET-MAD, on its energy's gradient, 6 runs (125 atoms): 2,498 to 5,514 s each on 4 vCPUs (AMD EPYC, Intel Xeon).", "r²SCAN relaxation of the glass in our DFT code, 6 runs (125 atoms): 71 to 887 s each on 16 vCPUs (AMD EPYC, Intel Xeon).", "levels of the glass in our DFT code, once with HSE06 and twice with dielectric-dependent PBE0, 6 runs (125 atoms): 195 to 324 s each on 16 vCPUs (AMD EPYC)."]}